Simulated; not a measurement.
{"formula": "RbFeSi3O8", "space_group": "P-1", "property": "band gap", "method": {"name": "HSE06, without phonons or spin–orbit coupling", "program": "dft", "known_error": "In our tests on 44 magnetic insulators of 3d metals, HSE06 missed the measured gap, mostly an edge of absorption, by 0.7 eV on average, and was usually too wide."}, "notes": ["Excitations within a partly filled d shell can absorb light far below this gap.", "Coordinates of k are in the reciprocal axes of the conventional cell.", "The remaining notes are on the crystal's structure and ground state.", "r²SCAN+U can choose the wrong magnetic order, or give one to a crystal that really has none."], "values": {"band_gap_eV": 4.88, "gap_type": "direct", "valence_top_at": "Γ", "conduction_bottom_at": "Γ", "least_direct_gap_eV": 4.88, "sizes_of_the_largest_moments_within_atomic_spheres_μB": {"Fe": 3.87, "O": 0.13}}, "structure": {"cell": {"a": 7.414, "b": 7.754, "c": 8.174, "alpha": 111.39, "beta": 104.67, "gamma": 104.43}, "sites": [["Rb", "2i", 0.1398, 0.2941, 0.2821], ["Fe", "2i", 0.208, 0.8137, 0.201], ["Si", "2i", 0.2441, 0.1942, 0.8287], ["Si", "2i", 0.3343, 0.5932, 0.8411], ["Si", "2i", 0.3522, 0.8283, 0.6067], ["O", "2i", 0.0343, 0.1449, 0.8561], ["O", "2i", 0.2051, 0.6484, 0.967], ["O", "2i", 0.2554, 0.7171, 0.3782], ["O", "2i", 0.2501, -0.0122, 0.6873], ["O", "2i", 0.2782, 0.3516, 0.7398], ["O", "2i", 0.2806, 0.6495, 0.6665], ["O", "2i", 0.4065, 0.0683, 0.3037], ["O", "2i", 0.4239, 0.2938, 0.0374]], "relaxed_in": "r²SCAN+U (U = 2.5 eV on Fe)", "starting_structure": "a guess, made by putting other elements into another crystal's structure, and relaxing or resizing it with learned potentials"}, "ground_state": {"method": "r²SCAN+U", "program": "dft", "energy_above_hull_meV_per_atom": 0, "band_gap_eV": 3.67, "magnetic_order": "antiferromagnetic"}, "notes_on_the_results": {"notes": ["The conduction bands are as low at the zone-boundary point k = (0.5, 0, −0.5), to within 0.01 eV."]}, "run_times": {"this_property": ["HSE06 single point with band energies (26 atoms, 18 k-points, bands at 6 k-points, spin-polarised): 98 s on 16 vCPUs (Intel Xeon)."]}}